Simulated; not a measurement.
{"fragment": "H", "formula": "H", "covered_by": "iPr-dad*, 1 in the cell, or 0.6 a nm²", "abbreviations": {"iPr-dad": "1,4-diisopropyl-1,4-diazabutadiene, C8H16N2"}, "face": "NiSi(111)", "about": "Part of a network of reactions for the thermal atomic layer deposition of NiSi on itself. The slab was cut from the crystal at rev-vdW-DF2's lattice (a = 5.156, b = 3.364, c = 5.600 Å), and is 8.2 Å thick, with its lowest 57% of atoms held and Ni and Si outermost. In rev-vdW-DF2 it had the lowest surface energy, by only 1 to 3%, of 39 endings of 9 low-index faces that aren't polar, each in its smallest cell, at chemical potentials midway between those of the film's equilibria with its two neighbouring solids. In rev-vdW-DF2's tests of this slab with Cl, CO and an adatom, a finer k-mesh than the energies' moved an energy of adsorption by up to 0.01 eV (0.8%), a wider cell (where the site was the same) by 0.009 eV (0.7%), and more held layers by 0.03 eV (2.3%), where the percentages are of those energies' mean size.", "method": "Plane-wave PAW DFT in our DFT code. rev-vdW-DF2 made the structures and vibrations, from starts that learned potentials proposed, and r²SCAN+rVV10, optB88-vdW and RPBE are single points on those structures. optB88-vdW is close kin to rev-vdW-DF2, so their agreement shows little. RPBE has no dispersion, so it binds large fragments too weakly, to the slab and to each other. A star marks what is adsorbed. Energies are electronic, with no zero-point energy unless they say so. PET-MAD ran with D3 dispersion. The slab is Ni56Si64, with its lowest 68 atoms held, in a cell of 1.54 nm² by 25 Å, with a dipole correction. Its k-mesh is 2×2 shifted for structures and 3×3 shifted for energies, which are extrapolated from a Gaussian smearing of 0.2 eV. Each energy had a search for lower electronic states. rev-vdW-DF2's also tested for a magnet, and the other methods have spin only where it found one. In a bond or a structure the slab's atoms are marked (s) and the layer's (l), and z is from the slab's highest atom under the layer alone. Atoms count as bonded within 1.22 times the sum of their covalent radii plus 0.1 Å, and hollows of different stacking aren't told apart. Wavenumbers are with the slab held still, so by the reduced mass the stretch of a bond to one of its atoms is too low, by up to about half where that atom is much the lighter. The layer is held still too, so the stretch of a heavy atom's bond to one of its light atoms can be several times too low. The layer's copies are spectators, and whatever the equation names is added to them. Every structure has that same count, which stay whole on the slab but are arranged anew, and its energy is taken against the layer alone, as its own search arranged it, which needn't be the lowest way. What is added can squeeze the spectators into the rest of a small cell, which can cost more than on a wide face at this coverage. Only a metal atom that is added, bare or in a complex, may bond to spectators, and not if one of its ligands is their like. Any other bond to one counts as another species, and so as another step. Whether such a layer would form, or last at a process's temperature, isn't tested here.", "the_layer_alone_in_rev-vdW-DF2": {"copies_by_their_bonds": {"C to 1 Si; N to 1 Si (×2)": 1}}, "known_errors": ["Against 9 binding energies of H, O and small molecules on Ru, Rh and Ir, derived from measurements, the mean absolute error was 0.33 eV (29% of the mean size) in rev-vdW-DF2, 0.49 (43%) in r²SCAN+rVV10, 0.33 (29%) in optB88-vdW and 0.29 (25%) in RPBE. In rev-vdW-DF2, all of them were too strong. RPBE's error is mostly that of NH₃ and two alkanes, which it binds too weakly or not at all. In rev-vdW-DF2, 7 differences between them of over 0.2 eV (0.61 on average) were 25% off, and 100% had the right sign. So rev-vdW-DF2 missed our pass mark (0.2 eV and 25%, with differences under 50% off and 85% right in sign). Trends between faces are barely tested. No measured case had a halogen, a precursor or a large ligand, or was on Mo or a compound.", "That check is of clean faces. Among spectators only two values were checked, water's binding among O on Ru and CO's barrier to burning among O on Rh (with 0.44 of a layer, against the measured 0.5), and the mean absolute error was 0.18 eV (20% of the mean size) in rev-vdW-DF2, 0.33 (37%) in r²SCAN+rVV10, 0.18 (21%) in optB88-vdW and 0.27 (30%) in RPBE. These are too few for a pass.", "A lower arrangement may exist. A fragment that is no step's reactant has seldom had such a start.", "Of 161 random states and tops on covered faces, a search twice as long from another seed found one lower by over 0.1 eV for 29 (18%), by 1.12 eV at most, and only a higher one for 25. It found one for 1 of the 2 that had none.", "In 14 random cases with no spin in the narrower cells, VASP's r²SCAN+rVV10 gave the saddles' heights over their two ends within 0.008 eV of this program's on average (1.0% of their mean size), and 0.04 eV at worst."], "search": "The learned potential PET-MAD relaxed 64 starts, and then 32 changes to the lowest. Some were set aside, as it bonded to a spectator (1 start). Another learned potential relaxed the lowest again. DFT relaxed 4 of the proposed structures.", "reaction": "0.5 H2(g) → H*", "its_energy_eV": {"covered": {"rev-vdW-DF2": -0.61, "r²SCAN+rVV10": -0.76, "optB88-vdW": -0.62, "RPBE": -0.5, "range": "0.26 eV, 42% of their mean size (0.15 eV without RPBE)", "signs": "agree"}, "clean": {"rev-vdW-DF2": -0.61, "r²SCAN+rVV10": -0.74, "optB88-vdW": -0.61, "RPBE": -0.53}}, "rise_from_the_clean_face_eV": {"rev-vdW-DF2": -0.01, "r²SCAN+rVV10": -0.02, "optB88-vdW": 0.0, "RPBE": 0.03, "range": "0.05 eV, of values near zero (0.02 eV without RPBE)", "signs": "too near zero to tell"}, "in_rev-vdW-DF2": {"bonded": "H to 1 Si", "bonded_on_the_clean_face": "H to 1 Si", "bonds_to_the_slab_Å": {"H1–Si(s)": [1.51]}, "bader_charge_e": -0.64, "work_function_eV": {"the_layer_alone": 3.88, "with_it": 3.88}, "wavenumbers_cm-1": "541 617 2018", "to_the_nearest_spectators_Å": ["H1–H(l) 2.29"], "structure_Å": "H1 0.00 0.00 1.44; Si(s) 0.29 -0.31 0.00; H(l) 2.08 0.74 2.06"}, "notes": ["Some of the clean face's values are from a cell of another width."], "run_times": ["a search for a fragment's layers with the learned potential PET-MAD (276 atoms): 7,691 s on 16 vCPUs (AMD EPYC).", "anneals by molecular dynamics, and relaxations with a learned potential, and not DFT (146 atoms): 81 s on one shared H100.", "relaxations with a learned potential, and not DFT, 2 runs (146 to 147 atoms): 2 s each on one shared H100.", "rev-vdW-DF2 relaxation of a slab in our DFT code, 9 runs (146 to 147 atoms): 213 to 834 s each on 16 vCPUs (AMD EPYC, Intel Xeon).", "rev-vdW-DF2 single point on a slab in our DFT code, with a search for lower electronic states, 4 runs (146 to 147 atoms): 151 to 984 s each on 16 vCPUs (AMD EPYC, Intel Xeon).", "a search for a fragment's poses with the learned potential PET-MAD (121 atoms): 70 s on 16 vCPUs (AMD EPYC).", "a search for a fragment's poses among spectators with the learned potential PET-MAD (147 atoms): 415 s on 16 vCPUs (AMD EPYC).", "r²SCAN+rVV10 single point on a slab in our DFT code, with a search for lower electronic states, 2 runs (146 to 147 atoms): 288 to 1,087 s each on 16 vCPUs (AMD EPYC, Intel Xeon).", "optB88-vdW single point on a slab in our DFT code, with a search for lower electronic states, 2 runs (146 to 147 atoms): 165 to 265 s each on 16 vCPUs (Intel Xeon).", "RPBE single point on a slab in our DFT code, with a search for lower electronic states, 2 runs (146 to 147 atoms): 93 to 129 s each on 16 vCPUs (AMD EPYC, Intel Xeon).", "rev-vdW-DF2 force constants of an adsorbate by finite differences in our DFT code (147 atoms): 166 s on 16 vCPUs (AMD EPYC)."]}